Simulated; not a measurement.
{"formula": "Hf2Ir5Sn", "space_group": "Pbam", "property": "Mössbauer parameters", "of": {"nucleus": "193Ir"}, "method": {"name": "r²SCAN", "program": "dft", "known_error": "These runs use's own PAW data, which differ from the ground state's."}, "notes": ["Spin–orbit coupling is left out, which can move the gradients at and beside Hf, Ir and Sn. In our tests it moved some heavy elements' by next to nothing, and Bi's in Bi₂Se₃ by over half."], "structure": {"cell": {"a": 5.628, "b": 11.167, "c": 4.094}, "sites": [["Hf", "4g", 0.199, 0.1382, 0], ["Ir", "2b", 0, 0, 0.5], ["Ir", "4g", 0.218, 0.3805, 0], ["Ir", "4h", 0.0407, 0.751, 0.5], ["Sn", "2d", 0, 0.5, 0.5]], "relaxed_in": "r²SCAN", "starting_structure": "a guess, made by putting other elements into another crystal's structure, and relaxing or resizing it with learned potentials"}, "values": {"sites": {"Ir1": {"isomer_shift_mm_per_s": -0.02, "quadrupole_splitting_mm_per_s": 1.89, "Vzz_1e21_V_per_m2": 12.2, "asymmetry": 0.14, "Vzz_axis": "at 70° to its shortest bond (to Ir)"}, "Ir2": {"isomer_shift_mm_per_s": -0.06, "quadrupole_splitting_mm_per_s": 1.76, "Vzz_1e21_V_per_m2": 11.2, "asymmetry": 0.34, "Vzz_axis": "at 46° to its shortest bond (to Hf)"}, "Ir3": {"isomer_shift_mm_per_s": 0.11, "quadrupole_splitting_mm_per_s": -0.69, "Vzz_1e21_V_per_m2": -4.47, "asymmetry": 0.2, "Vzz_axis": "towards a neighbouring Ir"}}, "mean_isomer_shift_mm_per_s": 0.01}, "ground_state": {"method": "r²SCAN", "program": "dft", "energy_above_hull_meV_per_atom": 0, "magnetic_order": "none"}, "notes_on_the_results": {"notes": ["The parameters are for atoms at rest. Velocities are for the γ ray of 73 keV. The splitting has the sign of eQVzz, for the ground level's tabulated quadrupole moment Q of +751 mb (Stone, IAEA, INDC(NDS)-0833, 2021). A site's number counts its element's sites in the structure's order.", "By Löwdin's projections in the DFT code, Ir1's d orbitals hold 8.06 electrons, and dxy + dx²−y² − (dxz + dyz)/2 − dz² is −0.13, with z along the axis of Vzz; Ir2's d orbitals hold 8.06 electrons, and dxy + dx²−y² − (dxz + dyz)/2 − dz² is −0.06, with z along the axis of Vzz; Ir3's d orbitals hold 8.00 electrons, and dxy + dx²−y² − (dxz + dyz)/2 − dz² is +0.05, with z along the axis of Vzz. These counts move charge from anions to cations, so they compare only between sites with like neighbours, and to about 0.03 electron. A positive imbalance makes Vzz more positive, but uneven p orbitals, which aren't counted, often outweigh it.", "The isomer shift is against Ir metal, from the density at the nucleus by a straight line that is fitted to the measured shifts of 7 sites. So few sites make the known error itself unsure, and five of them are complex ions, which we calculated in salts of our own choice."]}, "run_times": {"this_property": ["r²SCAN single point with electric field gradients (16 atoms, 704 k-points): 3.4 min on 4 vCPUs (Intel Xeon).", "r²SCAN single point with electric field gradients on a coarser k-mesh as a check (16 atoms, 378 k-points): 2.6 min on 4 vCPUs (Intel Xeon).", "r²SCAN single point (16 atoms, 378 k-points): 26 s on 16 vCPUs (AMD EPYC).", "Together these used 31 vCPU-minutes."]}}